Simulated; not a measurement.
{"material": "monolayer MoTe₂ on TaSe₂", "family": "contacts to monolayer semiconductors", "design": {"channel": "MoTe2", "contact": "TaSe2", "face": null}, "system": "monolayer MoTe₂ on TaSe₂", "channel": "MoTe₂", "contact": "TaSe₂", "contact_structure": "2H", "contact_face": "(0001)", "method": "One unstrained sheet on a slab of the contact, relaxed in r²SCAN+rVV10 by our DFT code, with 0.1 eV of Gaussian smearing, from a structure that the learned potential PET-MAD had chosen and relaxed. The free sheet's HSE06 band edges, with spin–orbit shifts from r²SCAN in VASP, are placed by the electrostatic potential at the sheet's innermost atoms. The values are the cells' weighted mean.", "check_against_measurements": {"summary": "Against published spectra of 18 monolayers on clean conductors (such as those of Bruix et al.), hole barriers were 0.20 eV off (root mean square, and 0.64 at worst), and the change from one channel to another 0.13 eV off, while three monolayer transistors' electron barriers (Xing et al. and Liu et al.) were 0.16 to 0.63 eV under the calculated ones. The change from one contact to another is much less sure: in those spectra it was 0.23 eV off, no better than predicting no change (0.20), and in devices, mostly of thicker flakes that were calculated as one sheet, it was 0.34 eV off against 0.42, a gain that rests on one laboratory's series, with only 5 of 14 large calculated changes measured at half their size or more. One more measured contact gave no result, as its relaxation didn't settle. A later comparison, with one spectrum each of MoSSe, WSSe, PtTe₂, phosphorene, arsenene and PbI₂ (such as that of Sakano et al.), was worse: their hole barriers were 0.38 eV off (0.73 for phosphorene), and a change of channel 0.41 eV, against 0.73 for predicting none. Beyond those, only the dichalcogenides of Mo and W, PtSe₂, InSe and GaSe were compared. The other properties, the metallic compounds and most of the other contacts weren't.", "properties": {"electron barrier": {"bar": "missed, with an error of 0.23 eV in a change of contact in spectra, against 0.20 for predicting no change, though it met the bar in devices and, over all the spectra, for a change of channel", "least_change_taken_as_resolved": "0.45 eV"}, "hole barrier": {"bar": "missed, with an error of 0.23 eV in a change of contact in spectra, against 0.20 for predicting no change, though it met the bar in devices and, over all the spectra, for a change of channel", "least_change_taken_as_resolved": "0.45 eV"}}, "failed": {"a barrier's change between two contacts, against spectra": "an error in a change of 0.23 eV, against a bar of 0.40 and 0.20 for predicting no change, though it beat that against devices"}}, "limits": "This is an ideal, clean and static contact to an undoped sheet, unlike a metal that is evaporated straight onto one. The free sheet's edges are moved rigidly, which leaves out the contact's screening of the gap and the mixing of their states. Barriers read from transistors can be far lower. Only pure Fe, Co and Ni have spin, and no charge density wave is looked for. The sheet can shift one thin slab's work function by up to about 0.3 eV.", "definitions": "The electron barrier is the sheet's conduction edge less the Fermi level, and the hole barrier the Fermi level less its valence edge. The spacing is between the two facing planes of atoms. The work of separation parts the two without letting either relax.", "free_sheet": {"structure": "2H", "lattice_A": [3.539, 3.539], "ionisation_energy_eV": 5.079, "electron_affinity_eV": 3.703}, "values": {"electron_barrier_eV": 1.35, "hole_barrier_eV": 0.025, "work_function_of_slab_underside_eV": 5.62, "vacuum_level_change_on_adding_sheet_eV": -0.558, "rigid_work_of_separation_J_per_m2": 0.342, "spacing_between_outer_planes_A": 3.46}, "cells": [{"contact_thickness": "2 layers", "contact_strains": [0.0253, 0.0253], "area_A2": 10.85, "weight": 0.371, "values": {"electron_barrier_eV": 1.39, "hole_barrier_eV": -0.014, "work_function_of_slab_underside_eV": 5.691, "vacuum_level_change_on_adding_sheet_eV": -0.585, "rigid_work_of_separation_J_per_m2": 0.368, "spacing_between_outer_planes_A": 3.327}, "largest_force_eV_per_A": 0.022, "structure_from_learned_potential": {"cell_A": [[3.539, 0.0, 0.0], [-1.769, 3.065, 0.0], [0.0, 0.0, 30.553]], "symbols": ["Mo", "Te", "Te", "Se", "Ta", "Se", "Se", "Ta", "Se"], "positions_A": [[0.151, 2.141, 21.76], [0.153, 4.182, 23.553], [0.153, 4.183, 19.958], [0.147, 0.1, 16.723], [1.914, 1.118, 15.095], [0.145, 0.096, 13.471], [0.0, 2.043, 10.261], [1.769, 1.022, 8.641], [0.0, 2.043, 7.0]]}, "structure_after_dft": {"cell_A": [[3.539, 0.0, 0.0], [-1.769, 3.065, 0.0], [0.0, 0.0, 30.553]], "symbols": ["Mo", "Te", "Te", "Se", "Ta", "Se", "Se", "Ta", "Se"], "positions_A": [[0.13, 2.128, 21.785], [0.131, 4.172, 23.578], [0.13, 4.171, 19.988], [0.077, 0.049, 16.66], [1.846, 1.07, 15.023], [0.076, 0.048, 13.394], [0.0, 2.043, 10.305], [1.769, 1.022, 8.677], [0.0, 2.043, 7.037]]}}, {"contact_thickness": "2 layers", "contact_strains": [-0.0149, -0.0149], "area_A2": 130.14, "weight": 0.629, "values": {"electron_barrier_eV": 1.327, "hole_barrier_eV": 0.049, "work_function_of_slab_underside_eV": 5.578, "vacuum_level_change_on_adding_sheet_eV": -0.542, "rigid_work_of_separation_J_per_m2": 0.326, "spacing_between_outer_planes_A": 3.538}, "largest_force_eV_per_A": 0.022, "structure_from_learned_potential": {"cell_A": [[-0.0, 12.259, 0.0], [-10.616, -6.129, 0.0], [0.0, 0.0, 31.071]], "symbols": ["Mo", "Te", "Te", "Mo", "Te", "Te", "Mo", "Te", "Te", "Mo", "Te", "Te", "Mo", "Te", "Te", "Mo", "Te", "Te", "Mo", "Te", "Te", "Mo", "Te", "Te", "Mo", "Te", "Te", "Mo", "Te", "Te", "Mo", "Te", "Te", "Mo", "Te", "Te", "Se", "Se", "Se", "Se", "Se", "Se", "Se", "Se", "Se", "Se", "Se", "Se", "Se", "Ta", "Ta", "Ta", "Ta", "Ta", "Ta", "Ta", "Ta", "Ta", "Ta", "Ta", "Ta", "Ta", "Se", "Se", "Se", "Se", "Se", "Se", "Se", "Se", "Se", "Se", "Se", "Se", "Se", "Se", "Se", "Se", "Se", "Se", "Se", "Se", "Se", "Se", "Se", "Se", "Se", "Se", "Ta", "Ta", "Ta", "Ta", "Ta", "Ta", "Ta", "Ta", "Ta", "Ta", "Ta", "Ta", "Ta", "Se", "Se", "Se", "Se", "Se", "Se", "Se", "Se", "Se", "Se", "Se", "Se", "Se"], "positions_A": [[-8.995, -2.596, 22.28], [-8.999, -0.551, 24.071], [-8.998, -0.549, 20.493], [-5.457, -2.588, 22.274], [-5.458, -0.547, 24.07], [-5.458, -0.537, 20.476], [-7.23, 0.48, 22.28], [-7.232, 2.521, 24.067], [-7.241, 2.522, 20.473], [-9.008, 3.54, 22.274], [-8.997, 5.579, 24.066], [-9.003, 5.581, 20.466], [-3.689, 0.476, 22.276], [-3.694, 2.516, 24.067], [-3.689, 2.513, 20.467], [-5.463, 3.539, 22.268], [-5.461, 5.578, 24.06], [-5.461, 5.58, 20.463], [-7.23, 6.602, 22.268], [-7.224, 8.641, 24.066], [-7.219, 8.65, 20.473], [-0.153, 0.469, 22.276], [-0.15, 2.51, 24.07], [-0.143, 2.508, 20.477], [-1.922, 3.531, 22.275], [-1.927, 5.574, 24.067], [-1.922, 5.567, 20.474], [-3.694, 6.601, 22.268], [-3.693, 8.64, 24.067], [-3.69, 8.646, 20.467], [-0.16, 6.6, 22.28], [-0.157, 8.644, 24.07], [-0.166, 8.641, 20.477], [-1.928, 9.668, 22.276], [-1.922, 11.708, 24.07], [-1.923, 11.709, 20.47], [-0.05, -0.101, 16.957], [-0.873, 3.212, 16.936], [-3.321, 0.836, 16.957], [-5.779, -1.53, 16.934], [-8.233, -3.874, 16.934], [-1.674, 6.51, 16.933], [-4.13, 4.144, 16.951], [-6.578, 1.766, 16.933], [-9.034, -0.576, 16.904], [-2.496, 9.796, 16.956], [-4.956, 7.44, 16.95], [-7.397, 5.076, 16.95], [-9.832, 2.72, 16.933], [-1.417, 1.304, 15.278], [-2.238, 4.615, 15.263], [-4.671, 2.252, 15.271], [-7.119, -0.108, 15.244], [-9.588, -2.472, 15.246], [-3.05, 7.916, 15.271], [-5.496, 5.551, 15.273], [-7.934, 3.198, 15.26], [-10.399, 0.848, 15.244], [-3.858, -1.051, 15.277], [-6.314, -3.418, 15.263], [-8.766, 6.487, 15.272], [-0.597, 10.271, 15.276], [-0.056, -0.104, 13.601], [-0.883, 3.191, 13.59], [-3.315, 0.835, 13.601], [-5.757, -1.529, 13.59], [-8.22, -3.887, 13.587], [-1.695, 6.504, 13.586], [-4.138, 4.14, 13.593], [-6.572, 1.786, 13.585], [-9.035, -0.576, 13.576], [-2.5, 9.8, 13.6], [-4.95, 7.435, 13.593], [-7.398, 5.086, 13.592], [-9.848, 2.739, 13.588], [-1.906, -0.472, 10.355], [-2.722, 2.829, 10.355], [-5.172, 0.472, 10.355], [-7.622, -1.886, 10.355], [-10.072, -4.243, 10.355], [-3.539, 6.129, 10.355], [-5.989, 3.772, 10.355], [-8.439, 1.414, 10.355], [-0.272, 5.186, 10.355], [-4.355, 9.43, 10.355], [-6.805, 7.072, 10.355], [-9.255, 4.715, 10.355], [-1.089, 8.487, 10.355], [-1.361, 1.414, 8.684], [-2.178, 4.715, 8.684], [-4.628, 2.357, 8.684], [-7.078, 0.0, 8.684], [-9.528, -2.357, 8.684], [-2.994, 8.015, 8.684], [-5.444, 5.658, 8.684], [-7.894, 3.3, 8.684], [-10.344, 0.943, 8.684], [-3.811, -0.943, 8.684], [-6.261, -3.3, 8.684], [-8.711, 6.601, 8.684], [-0.544, 10.373, 8.684], [-1.906, -0.472, 7.0], [-2.722, 2.829, 7.0], [-5.172, 0.472, 7.0], [-7.622, -1.886, 7.0], [-10.072, -4.243, 7.0], [-3.539, 6.129, 7.0], [-5.989, 3.772, 7.0], [-8.439, 1.414, 7.0], [-0.272, 5.186, 7.0], [-4.355, 9.43, 7.0], [-6.805, 7.072, 7.0], [-9.255, 4.715, 7.0], [-1.089, 8.487, 7.0]]}, "structure_after_dft": {"cell_A": [[-0.0, 12.259, 0.0], [-10.616, -6.129, 0.0], [0.0, 0.0, 31.071]], "symbols": ["Mo", "Te", "Te", "Mo", "Te", "Te", "Mo", "Te", "Te", "Mo", "Te", "Te", "Mo", "Te", "Te", "Mo", "Te", "Te", "Mo", "Te", "Te", "Mo", "Te", "Te", "Mo", "Te", "Te", "Mo", "Te", "Te", "Mo", "Te", "Te", "Mo", "Te", "Te", "Se", "Se", "Se", "Se", "Se", "Se", "Se", "Se", "Se", "Se", "Se", "Se", "Se", "Ta", "Ta", "Ta", "Ta", "Ta", "Ta", "Ta", "Ta", "Ta", "Ta", "Ta", "Ta", "Ta", "Se", "Se", "Se", "Se", "Se", "Se", "Se", "Se", "Se", "Se", "Se", "Se", "Se", "Se", "Se", "Se", "Se", "Se", "Se", "Se", "Se", "Se", "Se", "Se", "Se", "Se", "Ta", "Ta", "Ta", "Ta", "Ta", "Ta", "Ta", "Ta", "Ta", "Ta", "Ta", "Ta", "Ta", "Se", "Se", "Se", "Se", "Se", "Se", "Se", "Se", "Se", "Se", "Se", "Se", "Se"], "positions_A": [[-8.994, -2.598, 22.239], [-9.0, -0.548, 24.031], [-9.0, -0.549, 20.46], [-5.454, -2.581, 22.234], [-5.458, -0.54, 24.032], [-5.456, -0.529, 20.444], [-7.228, 0.484, 22.239], [-7.233, 2.527, 24.028], [-7.245, 2.528, 20.443], [-9.012, 3.541, 22.235], [-8.997, 5.582, 24.029], [-9.004, 5.58, 20.435], [-3.686, 0.48, 22.236], [-3.694, 2.522, 24.028], [-3.69, 2.517, 20.434], [-5.462, 3.544, 22.228], [-5.461, 5.583, 24.024], [-5.462, 5.583, 20.426], [-7.227, 6.601, 22.228], [-7.221, 8.644, 24.028], [-7.215, 8.652, 20.443], [-0.152, 0.468, 22.237], [-0.149, 2.512, 24.032], [-0.141, 2.504, 20.442], [-1.918, 3.53, 22.234], [-1.929, 5.576, 24.028], [-1.924, 5.566, 20.44], [-3.695, 6.602, 22.227], [-3.693, 8.644, 24.028], [-3.69, 8.652, 20.434], [-0.163, 6.601, 22.239], [-0.161, 8.646, 24.032], [-0.17, 8.642, 20.442], [-1.928, 9.672, 22.236], [-1.923, 11.712, 24.033], [-1.922, 11.713, 20.433], [0.013, 0.019, 16.925], [-0.856, 3.304, 16.862], [-3.318, 0.923, 16.923], [-5.728, -1.475, 16.854], [-8.192, -3.786, 16.884], [-1.629, 6.589, 16.887], [-4.109, 4.241, 16.97], [-6.536, 1.848, 16.881], [-8.99, -0.49, 16.816], [-2.437, 9.842, 16.922], [-4.915, 7.498, 16.966], [-7.332, 5.173, 16.97], [-9.771, 2.825, 16.859], [-1.42, 1.34, 15.242], [-2.29, 4.707, 15.224], [-4.62, 2.434, 15.233], [-7.035, -0.004, 15.191], [-9.548, -2.43, 15.194], [-3.085, 7.958, 15.234], [-5.452, 5.636, 15.233], [-7.835, 3.366, 15.223], [-10.396, 0.959, 15.195], [-3.742, -0.974, 15.24], [-6.234, -3.424, 15.221], [-8.643, 6.52, 15.234], [-0.574, 10.427, 15.243], [0.009, 0.015, 13.563], [-0.867, 3.282, 13.572], [-3.311, 0.923, 13.561], [-5.703, -1.473, 13.573], [-8.174, -3.802, 13.543], [-1.652, 6.582, 13.543], [-4.114, 4.236, 13.496], [-6.533, 1.874, 13.543], [-8.992, -0.491, 13.549], [-2.437, 9.848, 13.564], [-4.905, 7.496, 13.499], [-7.335, 5.182, 13.496], [-9.786, 2.845, 13.575], [-1.906, -0.472, 10.432], [-2.722, 2.829, 10.432], [-5.172, 0.472, 10.432], [-7.622, -1.886, 10.432], [-10.072, -4.243, 10.432], [-3.539, 6.129, 10.432], [-5.989, 3.772, 10.432], [-8.439, 1.414, 10.432], [-0.272, 5.186, 10.432], [-4.355, 9.43, 10.432], [-6.805, 7.072, 10.432], [-9.255, 4.715, 10.432], [-1.089, 8.487, 10.432], [-1.361, 1.414, 8.761], [-2.178, 4.715, 8.761], [-4.628, 2.357, 8.761], [-7.078, 0.0, 8.761], [-9.528, -2.357, 8.761], [-2.994, 8.015, 8.761], [-5.444, 5.658, 8.761], [-7.894, 3.3, 8.761], [-10.344, 0.943, 8.761], [-3.811, -0.943, 8.761], [-6.261, -3.3, 8.761], [-8.711, 6.601, 8.761], [-0.544, 10.373, 8.761], [-1.906, -0.472, 7.077], [-2.722, 2.829, 7.077], [-5.172, 0.472, 7.077], [-7.622, -1.886, 7.077], [-10.072, -4.243, 7.077], [-3.539, 6.129, 7.077], [-5.989, 3.772, 7.077], [-8.439, 1.414, 7.077], [-0.272, 5.186, 7.077], [-4.355, 9.43, 7.077], [-6.805, 7.072, 7.077], [-9.255, 4.715, 7.077], [-1.089, 8.487, 7.077]]}}], "notes_on_the_results": {"notes": ["in the second cell, the contact's top layer has distorted, by up to 0.11 Å, as in a charge density wave that fits this cell or by the sheet's pull, while the slab's bottom was held flat, so the barriers and the step in the vacuum level include any change that this makes in the contact", "in the slab's own method the sheet's valence edge lies at −0.02 eV from the Fermi level, so with 0.1 eV of smearing holes enter that band and hold the Fermi level there; the hole barrier uses HSE06's edge with its spin–orbit shift, which lies at +0.00 eV from that one"]}, "run_times": ["starting structure from the learned potential PET-MAD, 2 runs (9 to 114 atoms): 16 to 69 s each on 16 vCPUs (AMD EPYC).", "r²SCAN+rVV10 relaxation in our DFT code (9 atoms): 37 s on 16 vCPUs (AMD EPYC).", "r²SCAN+rVV10 single point in our DFT code (9 atoms): 16 s on 16 vCPUs (AMD EPYC).", "r²SCAN+rVV10 single points on the whole and its two parts in our DFT code (9 atoms): 16 s on 16 vCPUs (AMD EPYC).", "r²SCAN+rVV10 relaxation in our DFT code (114 atoms): 3,114 s on 60 vCPUs (Intel Xeon).", "r²SCAN+rVV10 single point in our DFT code (114 atoms): 427 s on 60 vCPUs (Intel Xeon).", "r²SCAN+rVV10 single points on the whole and its two parts in our DFT code (114 atoms): 244 s on 60 vCPUs (AMD EPYC)."]}